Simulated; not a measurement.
{"formula": "Mn4O7F", "space_group": "P2_1", "property": "plasma frequency and Fermi velocity", "method": {"name": "r²SCAN+U (U = 1.7 eV on Mn)", "program": "The DFT code and BoltzTraP2 26.3.1", "known_error": "In our tests on 28 metals, its plasma frequencies missed the measured ones by 13% in the median and were mostly too high, most of all in the magnets Fe and FeSn, at 1.7 and 2.6 times the measured."}, "notes": ["BoltzTraP2 interpolated the bands from 683 irreducible k-points. The sums over the Fermi surface are at 300 K, without spin–orbit coupling. The plasma frequency is Drude's, unscreened. All electrons are taken to have one mean free path λ, which isn't calculated. Correlations that make electrons heavier are left out.", "These figures depend on the U, and this method can leave a real Mott insulator metallic.", "These are the figures of the magnetic order that is given, and can change much with that order.", "The remaining notes are on the crystal's structure and ground state.", "r²SCAN+U can choose the wrong magnetic order, or give one to a crystal that really has none."], "caution": "Some of these results are doubtful; see the notes after them.", "values": {"plasma_frequency_eV": 0.48, "rms_fermi_velocity_1e5_m_per_s": 1.31, "resistivity_times_mean_free_path_1e-16_ohm_m2": 310, "lowest_plasma_frequency_eV": 0.45, "highest_plasma_frequency_eV": 0.54, "resistivity_times_mean_free_path_along_best_axis_1e-16_ohm_m2": 242, "resistivity_times_mean_free_path_along_worst_axis_1e-16_ohm_m2": 369, "spin_polarisation_of_current_percent": 100}, "structure": {"cell": {"a": 6.864, "b": 4.86, "c": 7.039, "beta": 101.6}, "sites": [["Mn", "2a", 0.173, 0, 0.0635], ["Mn", "2a", 0.1765, 0.0384, 0.5674], ["Mn", "2a", 0.3226, 0.5425, 0.4341], ["Mn", "2a", 0.3281, 0.5172, 0.9111], ["O", "2a", 0.0756, 0.6807, 0.941], ["O", "2a", 0.0767, 0.3685, 0.4401], ["O", "2a", 0.1907, 0.1835, 0.8265], ["O", "2a", 0.1901, 0.8614, 0.3246], ["O", "2a", 0.3093, 0.714, 0.6612], ["O", "2a", 0.4201, 0.8378, 0.0578], ["O", "2a", 0.4233, 0.2127, 0.5638], ["F", "2a", 0.3087, 0.3351, 0.185]], "relaxed_in": "r²SCAN+U (U = 1.7 eV on Mn)", "starting_structure": "a calculated one from the Materials Project"}, "ground_state": {"method": "r²SCAN+U", "program": "dft", "energy_above_hull_meV_per_atom": 51, "magnetic_order": "ferromagnetic", "kind_of_order_is_decided_in_this_method": false}, "notes_on_the_results": {"notes": ["The plasma frequency is 0.54 eV at 13° from a, 0.46 at 13° from the normal to the ab plane and 0.45 along b, with a root mean square of 0.48.", "The resistivity times λ is 242 × 10⁻¹⁶ Ω m² at 11° from a, 355 at 11° from the normal to the ab plane and 369 along b, with a harmonic mean of 310.", "The mean plasma frequency is 0.48 eV for the majority spin and 0.00 eV for the minority spin, which add in squares. In these sums the two spins have 0.05 and 0.00 states per eV and atom. With one relaxation time, the current's spin polarisation is 100%, in favour of the majority spin.", "In this method it has few carriers, whose number rests on a slight overlap of the bands, so these figures are only rough.", "The remaining notes are on the crystal's structure and ground state.", "The magnetic order is undecided, since the lowest states are too close to rank with confidence.", "The crystal comes out as a metal with its U, which suits insulators: a U favours moments, and an order of charges or orbitals that would open a gap can be missed."]}, "run_times": {"this_property": ["r²SCAN+U single point with band energies, 6 runs (24 atoms, 392 k-points, spin-polarised): from 2.2 min (bands at 102 k-points) to 5.4 min (bands at 320 k-points) on 16 vCPUs (Intel Xeon), summing to 21 min.", "BoltzTraP2, band interpolation and Boltzmann transport, 3 runs (24 atoms, 5 bands): from 3 s (102 irreducible k-points) to 4 s (683 irreducible k-points) on 4 vCPUs (AMD EPYC), summing to 10 s.", "Together these used 5.7 vCPU-hours."]}}